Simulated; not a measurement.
{"formula": "Sc8C2O", "space_group": "C2/m", "property": "electric field gradients and quadrupole couplings", "method": {"name": "r²SCAN", "program": "dft", "known_error": "In our tests on 74 crystals, none a known magnet or with a U, 83 quadrupole couplings lay typically 10% from the measured ones, but small ones can be far off, and in four salts with nearly degenerate d orbitals Fe's Mössbauer splittings were mostly 1.6 to 3 times too large."}, "notes": ["The gradients are for atoms at rest. Vzz is the tensor's principal value of largest size. A coupling is the size of eQVzz/h, for the isotope's tabulated quadrupole moment Q (Stone, IAEA, INDC(NDS)-0833, 2021). A site's number counts its element's sites in the structure's order.", "The gradients are those of the magnetic state, whose order, uneven filling of the orbitals or slight distortion can give a site a gradient or an asymmetry that the structure's symmetry forbids. Where it makes a site's atoms differ, the largest is given. An NQR line leaves out the hyperfine field of that order, which would split it."], "caution": "Some of these results are doubtful; see the notes after them.", "structure": {"cell": {"a": 11.241, "b": 6.651, "c": 5.616, "beta": 107.5}, "sites": [["Sc", "4i", 0.1256, 0, 0.7605], ["Sc", "4i", 0.3722, 0, 0.2651], ["Sc", "8j", 0.132, 0.2411, 0.2657], ["C", "4i", 0.2505, 0, 0.5098], ["O", "2a", 0, 0, 0]], "relaxed_in": "r²SCAN", "starting_structure": "a calculated one from the Alexandria database"}, "values": {"sites": {"Sc1": {"Vzz_1e21_V_per_m2": -6.05, "asymmetry": 0.09, "Vzz_axis": "along its bonds to C and O", "isotope": "45Sc", "quadrupole_coupling_size_MHz": 32.2, "highest_NQR_line_MHz": 6.89}, "Sc2": {"Vzz_1e21_V_per_m2": -4.74, "asymmetry": 0.08, "Vzz_axis": "towards a neighbouring C", "isotope": "45Sc", "quadrupole_coupling_size_MHz": 25.2, "highest_NQR_line_MHz": 5.4}, "Sc3": {"Vzz_1e21_V_per_m2": 4.33, "asymmetry": 0.32, "Vzz_axis": "at 90° to its shortest bond (to C)", "isotope": "45Sc", "quadrupole_coupling_size_MHz": 23.1, "highest_NQR_line_MHz": 4.89}, "C": {"Vzz_1e21_V_per_m2": 0.39, "asymmetry": 0.28}, "O": {"Vzz_1e21_V_per_m2": -1.62, "asymmetry": 0.33, "isotope": "17O", "quadrupole_coupling_size_MHz": 1.0, "highest_NQR_line_MHz": 0.295}}}, "ground_state": {"method": "r²SCAN", "program": "dft", "energy_above_hull_meV_per_atom": 91, "magnetic_order": "antiferromagnetic", "kind_of_order_is_decided_in_this_method": false}, "notes_on_the_results": {"notes": ["At C and O, a coarser mesh of k-points may change the gradient by up to a quarter, or by 0.04 × 10²¹ V/m² where it is small.", "The remaining notes are on the crystal's structure and ground state.", "The magnetic order is undecided, since the lowest states are too close to rank with confidence. DFT often gives a metal weak moments that the real one lacks, so this one's may not be real."]}, "run_times": {"this_property": ["r²SCAN single point with electric field gradients, 2 runs (22 atoms, spin-polarised): 84 s (240 k-points) and 2.0 min (480 k-points) on 16 vCPUs (AMD EPYC)."]}}